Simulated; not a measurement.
{"formula": "KLiHgS2", "space_group": "I-4m2", "property": "band gap", "method": {"name": "HSE06, without phonons or spin–orbit coupling, but for the values that name the coupling", "program": "dft", "known_error": "In our tests on 150 semiconductors to which it gave 1 to 4 eV, HSE06 missed the measured gap by 0.3 eV on average, and was up to about 1 eV too narrow in ionic ones."}, "notes": ["The change that spin–orbit coupling makes to the gap is from HSE06 made self-consistent with it."], "values": {"band_gap_eV": 1.96, "gap_type": "direct", "valence_top_at": "Γ", "conduction_bottom_at": "Γ", "least_direct_gap_eV": 1.96, "band_gap_with_spin_orbit_eV": 1.96, "least_direct_gap_with_spin_orbit_eV": 1.96}, "structure": {"cell": {"a": 4.151, "c": 13.565}, "sites": [["K", "2a", 0, 0, 0], ["Li", "2c", 0, 0.5, 0.25], ["Hg", "2d", 0, 0.5, 0.75], ["S", "4e", 0, 0, 0.3615]], "relaxed_in": "r²SCAN", "starting_structure": "a calculated one, made by putting other elements into a structure from the Materials Project or the Crystallography Open Database and relaxing it with the learned potential PET-OMat"}, "ground_state": {"method": "r²SCAN", "program": "dft", "energy_above_hull_meV_per_atom": 23, "band_gap_eV": 1.43, "band_gap_with_spin_orbit_eV": 1.42, "magnetic_order": "none"}, "run_times": {"this_property": ["HSE06 single point with band energies (5 atoms, 147 k-points, bands at 1 k-point): 9 s on 16 vCPUs (Intel Xeon).", "HSE06 single point (5 atoms, 32 k-points): 7 s on 16 vCPUs (Intel Xeon).", "HSE06+SOC single point (5 atoms, 32 k-points): 15 s on 16 vCPUs (Intel Xeon).", "Together these used 8.3 vCPU-minutes."]}}